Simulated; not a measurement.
{"fragment": "Rh(hfac)(CO)2", "formula": "RhC7HO4F6", "abbreviations": {"hfac": "hexafluoroacetylacetonate, C5HO2F6"}, "face": "Rh(211)", "about": "Part of a network of reactions for the thermal atomic layer deposition of Rh on itself. The slab was cut from the crystal at rev-vdW-DF2's lattice (a = 3.811 Å), and is 8.4 Å thick, with its lowest 50% of atoms held. It has (111) terraces three atoms wide, between (100) steps. In rev-vdW-DF2's tests of this slab with Cl, CO and an adatom, a finer k-mesh than the energies' moved an energy of adsorption by up to 0.02 eV (1.3%), a wider cell (where the site was the same) by 0.006 eV (0.4%), and more held layers by 0.03 eV (1.7%), where the percentages are of those energies' mean size. The clean slab has no moment in rev-vdW-DF2, but r²SCAN+rVV10 has a magnetic state that is 2 meV an atom lower, which isn't used.", "method": "Plane-wave PAW DFT. rev-vdW-DF2 made the structures and vibrations, from starts that learned potentials proposed, and r²SCAN+rVV10, optB88-vdW and RPBE are single points on those structures. optB88-vdW is close kin to rev-vdW-DF2, so their agreement shows little, and RPBE has no dispersion, so it binds large fragments too weakly. A star marks what is adsorbed. Each fragment is alone in its cell on a clean face, where a film that grows is crowded and rough. Energies are electronic, with no zero-point energy unless they say so. The slab is Rh120, with its lowest 60 atoms held, in a cell of 1.78 nm² by 25 Å, with a dipole correction. Its k-mesh is 2×2 shifted for structures and 2×2 shifted for energies, which are extrapolated from a Gaussian smearing of 0.2 eV. Each energy had a search for lower electronic states. rev-vdW-DF2's also tested for a magnet, and the other methods have spin only where it found one. Free molecules and solids were relaxed in rev-vdW-DF2 too, in cells and meshes of their own, and each method has one cutoff for them and the slab. Atoms count as bonded within 1.22 times the sum of their covalent radii plus 0.1 Å, and hollows of different stacking aren't told apart. Wavenumbers are with the slab held still, so by the reduced mass the stretch of a bond to one of its atoms is too low, by up to about half where that atom is much the lighter.", "search": "The learned potential PET-MAD relaxed 112 starts, which were made by bringing the free molecule down onto the face, and as that could put its centre on the slab, 72 more that were docked. It then tried 96 changes to the lowest. Another learned potential relaxed 144 more starts. DFT relaxed 5 of the proposed structures. Its state came from none of those searches' starts, but from a second search or a saddle's descent.", "known_errors": ["Against 9 binding energies of H, O and small molecules on Ru, Rh and Ir, derived from measurements, the mean absolute error was 0.33 eV (29% of the mean size) in rev-vdW-DF2, 0.49 (43%) in r²SCAN+rVV10, 0.33 (29%) in optB88-vdW and 0.29 (25%) in RPBE. In rev-vdW-DF2, all of them were too strong. RPBE's error is mostly that of NH₃ and two alkanes, which it binds too weakly or not at all. In rev-vdW-DF2, 7 differences between them of over 0.2 eV (0.61 on average) were 25% off, and 100% had the right sign. So rev-vdW-DF2 missed our pass mark (0.2 eV and 25%, with differences under 50% off and 85% right in sign). Trends between faces are barely tested. No measured case had a halogen, a precursor or a large ligand, or was on Mo or a compound.", "In all 26 whole reactions that were checked against tabulated enthalpies (of metal halides, carbonyls and RuO₄), all four methods put the way from the gaseous precursor to the film too far uphill, by a mean 1.6 to 1.9 eV a molecule (47% to 57% of the mean size). Their spread doesn't show this error, and how it's shared among the steps is unknown.", "A random 75 early fragments were searched again, about three times as hard and from another seed. In rev-vdW-DF2 that found a state over 0.1 eV lower (3% of a mean formation energy) in 6 of them, by at most 0.8 eV. The larger ones among them had had about 50 to 65 starts on PET-MAD, where later ones have 112."], "adsorption_energy_eV": {"reaction": "Rh(hfac)(CO)2(g) → Rh(hfac)(CO)2*", "rev-vdW-DF2": -4.04, "r²SCAN+rVV10": -4.8, "optB88-vdW": -4.08, "RPBE": -1.51, "range": "3.29 eV, 91% of their mean size (0.76 eV without RPBE)", "signs": "agree"}, "formation_energy_eV": {"reaction": "Rh(solid) + 7 CH4(g) + 4 H2O(g) + 6 HF(g) → Rh(hfac)(CO)2* + 20.5 H2(g)", "rev-vdW-DF2": 10.05, "r²SCAN+rVV10": 10.62, "optB88-vdW": 9.5, "RPBE": 14.03, "range": "4.53 eV, 41% of their mean size (1.12 eV without RPBE)", "signs": "agree"}, "desorption": {"about": "Whole, by detailed balance with an ideal gas, assuming that every collision sticks with no barrier, on 15 sites a nm². It may react sooner. The adsorbate's atoms vibrate harmonically on a rigid slab, with imaginary modes and those under 50 cm⁻¹ raised to that, which understates the entropy of what is loosely bound.", "°C": [200, 300, 400], "rev-vdW-DF2_zero_point_change_on_adsorbing_eV": -0.12, "free_energy_of_adsorption_at_10_Pa_eV": {"rev-vdW-DF2": [-2.69, -2.4, -2.12], "r²SCAN+rVV10": [-3.45, -3.16, -2.88], "optB88-vdW": [-2.73, -2.44, -2.16], "RPBE": [-0.16, 0.13, 0.41]}, "log10_rate_constant_per_s": {"rev-vdW-DF2": [-25.0, -17.5, -12.3], "r²SCAN+rVV10": [-33.1, -24.2, -18.0], "optB88-vdW": [-25.4, -17.9, -12.6], "RPBE": [2.0, 4.7, 6.7], "range": [35.1, 28.9, 24.7], "range_without_RPBE": [8.1, 6.7, 5.7]}}, "in_rev-vdW-DF2": {"bonded": "Rh to 5 Rh; C to 1 Rh (×4); O to 1 Rh", "bonds_to_the_slab_Å": {"Rh1–Rh(s)": [2.74, 2.74, 2.75, 2.76, 2.77], "C2–Rh(s)": [1.98], "C4–Rh(s)": [1.97], "C8–Rh(s)": [2.19], "C10–Rh(s)": [2.25], "O11–Rh(s)": [2.0]}, "own_bonds_Å": {"Rh1–C2": 2.0, "C2–O3": 1.18, "Rh1–C4": 2.04, "C4–O5": 1.17, "Rh1–O6": 2.19, "O6–C7": 1.25, "C7–C8": 1.44, "C8–C10": 1.45, "C10–O11": 1.32, "C10–C12": 1.54, "C12–F13": 1.36, "C12–F14": 1.35, "C12–F15": 1.36, "C7–C16": 1.55, "C16–F17": 1.36, "C16–F18": 1.36, "C16–F19": 1.35}, "bader_charge_e": -0.91, "bader_charges_e": {"Rh1": 0.39, "C2": 0.83, "O3": -1.07, "C4": 0.85, "O5": -1.06, "O6": -1.09, "C7": 0.88, "C8": -0.1, "C10": 0.64, "O11": -0.98, "C12": 1.75, "F13": -0.61, "F14": -0.65, "F15": -0.64, "C16": 1.75, "F17": -0.64, "F18": -0.64, "F19": -0.61}, "work_function_eV": {"clean": 5.14, "with_it": 5.7}, "d_band_centre_of_the_bonded_atoms_when_clean_eV": -1.72, "largest_move_of_a_slab_atom_Å": 0.12, "wavenumbers_cm-1": "28 38 44 47 54 54 58 74 77 95 97 115 126 162 188 190 199 222 234 245 290 306 320 344 358 368 376 383 386 392 415 442 486 507 540 558 622 642 675 709 770 827 874 1000 1064 1072 1087 1105 1114 1174 1216 1296 1424 1486 1798 1834 3088", "poses_and_their_eV_above_it_on_the_structures_mesh": [["Rh to 5 Rh; C to 1 Rh (×4); O to 1 Rh", 0.0], ["Rh to 5 Rh; C to 1 Rh (×4); O to 1 Rh", 0.15], ["Rh to 5 Rh; C to 1 Rh (×5); O to 1 Rh (×2)", 0.15], ["Rh to 3 Rh; C to 1 Rh (×4); C to 2 Rh", 0.41], ["Rh to 4 Rh; C to 1 Rh (×5); O to 1 Rh", 0.44]], "structure_Å": "Rh1 0.00 0.00 0.97; C2 -0.54 -1.83 1.57; O3 -0.15 -2.51 2.45; C4 -1.59 0.91 1.87; O5 -1.82 1.24 2.97; O6 1.67 0.78 2.15; C7 2.22 1.89 2.38; C8 3.62 2.19 2.27; H9 3.92 3.16 2.68; C10 4.68 1.24 2.05; O11 4.54 -0.07 2.01; C12 6.07 1.69 2.54; F13 6.16 1.47 3.88; F14 7.06 0.98 1.96; F15 6.31 3.01 2.33; C16 1.30 3.03 2.89; F17 0.25 3.23 2.07; F18 1.95 4.22 3.01; F19 0.82 2.70 4.11; Rh(s) -0.23 1.32 -1.41; Rh(s) 0.32 -1.35 -1.41; Rh(s) 2.16 0.42 -0.70; Rh(s) -2.44 0.88 0.09; Rh(s) -1.85 -1.83 0.08; Rh(s) 4.04 2.20 0.12; Rh(s) 4.57 -0.48 0.05"}, "run_times": ["a search for a fragment's poses with the learned potential PET-MAD (139 atoms): 3,197 s on 16 vCPUs (Intel Xeon).", "relaxations with a learned potential, and not DFT (139 atoms): 55 s on one shared H100.", "rev-vdW-DF2 relaxation of a slab, 6 runs (120 to 139 atoms): 124 to 905 s each on 16 vCPUs (AMD EPYC, AMD EPYC 9755, Intel Xeon).", "rev-vdW-DF2 single point on a slab, with a search for lower electronic states, 3 runs (120 to 139 atoms): 351 to 826 s each on 16 vCPUs (Intel Xeon, Intel Xeon 6975P-C).", "r²SCAN+rVV10 single point on a slab, with a search for lower electronic states, 2 runs (120 to 139 atoms): 295 to 758 s each on 16 vCPUs (AMD EPYC, AMD EPYC 9755).", "optB88-vdW single point on a slab, with a search for lower electronic states, 2 runs (120 to 139 atoms): 85 to 271 s each on 16 vCPUs (AMD EPYC, AMD EPYC 9755).", "RPBE single point on a slab, with a search for lower electronic states, 2 runs (120 to 139 atoms): 174 to 219 s each on 16 vCPUs (Intel Xeon, Intel Xeon Platinum 8488C).", "rev-vdW-DF2 force constants of an adsorbate by finite differences in the DFT code, 4 runs (139 atoms): 1,950 to 3,487 s each on 16 vCPUs (AMD EPYC 9755, Intel Xeon 6975P-C)."]}